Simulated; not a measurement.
{"step": "CH3CH2CH2* → CH3CHCH2* + H*", "face": "C54-TiSi₂(131)", "about": "Part of a network of reactions for the thermal atomic layer deposition of TiSi2 on itself. The slab was cut from the crystal at rev-vdW-DF2's lattice (a = 4.805, b = 8.267, c = 8.541 Å), and is 7.5 Å thick, with its lowest 50% of atoms held and Si and Ti outermost. In rev-vdW-DF2 its surface energy is 10% above that of the lowest face that was tried, (111), at chemical potentials midway between those of the film's equilibria with its two neighbouring solids. In rev-vdW-DF2's tests of this slab with Cl, CO and an adatom, a finer k-mesh than the energies' moved an energy of adsorption by up to 0.01 eV (0.8%), a wider cell (where the site was the same) by 0.008 eV (0.5%), and more held layers by 0.01 eV (0.7%), where the percentages are of those energies' mean size. By rev-vdW-DF2's static energies this ending would take up more Si even at the film's Si-poor limit, so a lone fragment here binds to a face that would probably be partly covered. The film is taken to be this form of the crystal, though it may grow in another, or be amorphous.", "method": "Plane-wave PAW DFT in our DFT code. rev-vdW-DF2 made the structures and vibrations, from starts that learned potentials proposed, and r²SCAN+rVV10, optB88-vdW and RPBE are single points on those structures. optB88-vdW is close kin to rev-vdW-DF2, so their agreement shows little, and RPBE has no dispersion, so it binds large fragments too weakly. A star marks what is adsorbed. Each fragment is alone in its cell on a clean face, where a film that grows is crowded and rough. Energies are electronic, with no zero-point energy unless they say so. The slab is Ti24Si48, with its lowest 36 atoms held, in a cell of 1.11 nm² by 25 Å, with a dipole correction. Its k-mesh is 2×2 shifted for structures and 3×3 shifted for energies, which are extrapolated from a Gaussian smearing of 0.2 eV. Each energy had a search for lower electronic states. rev-vdW-DF2's also tested for a magnet, and the other methods have spin only where it found one. Wavenumbers are with the slab held still, so by the reduced mass the stretch of a bond to one of its atoms is too low, by up to about half where that atom is much the lighter. Reactants and products are each at their lowest found, and apart, from runs that aren't among those timed here. Atoms count as bonded within 1.22 times the sum of their covalent radii plus 0.1 Å, and hollows of different stacking aren't told apart.", "search": "The learned potential PET-MAD began 18 scans and 40 guesses with the bonds half made, and refined the lowest, which it also tried at 24 other places. Another learned potential climbed from 32 copies of the lowest tops. DFT tried 4 of the lowest paths, and a lower one may exist. Moves between sites and conformers are taken to be faster than the step. One calculator jumped between all these structures, which is the likely cause of any warning on its trajectory's energy.", "known_errors": ["Against 15 barriers of small molecules on Ru, Rh, Ir and NiAl, derived from measurements (three are those of functionals that match molecular beams, one of them RPBE), the mean absolute error was 0.41 eV (46% of the mean size) in rev-vdW-DF2, 0.50 (55%) in r²SCAN+rVV10, 0.35 (39%) in optB88-vdW and 0.16 (18%) in RPBE. On average rev-vdW-DF2 put the 7 from the gas 0.56 eV (77%) too low, the 5 splittings on the surface 0.29 eV (31%) too low and the 3 recombinations 0.28 eV (22%) too high. In rev-vdW-DF2, 29 differences between them of over 0.2 eV (0.87 on average) were 58% off, and 86% had the right sign. So rev-vdW-DF2 missed our pass mark (0.2 eV and 25%, with differences under 50% off and 85% right in sign). RPBE met it. Trends between faces are barely tested. No measured case had a halogen, a precursor or a large ligand, or was on Mo or a silicide.", "A random 162 steps were searched again on PET-MAD alone, about three times as hard and from another seed. In rev-vdW-DF2 its top was over 0.1 eV lower (about 14% of a typical barrier) in 24, and that much higher in 11. Only 10 of the lower ones were converged saddles that lead to the products, and those were at most 0.5 eV lower.", "As a test of the program alone, VASP made r²SCAN+rVV10 single points on the same structures for 1099 steps of smaller fragments without spin. Its barriers differed from our DFT code's by a mean 0.004 eV (0.6% of their mean size), and by at most 0.03."], "outcome": "The top is a saddle that was converged on DFT's forces, with a negative curvature along its mode. DFT relaxations from its two sides gave the structures before and after it. Those could stop at 0.05 eV/Å, so either may be a shelf and no true minimum.", "top_above_the_reactants_eV": {"rev-vdW-DF2": 0.64, "r²SCAN+rVV10": 0.78, "optB88-vdW": 0.65, "RPBE": 0.68, "range": "0.14 eV, 20% of their mean size (0.14 eV without RPBE)"}, "reaction_energy_eV": {"rev-vdW-DF2": 0.19, "r²SCAN+rVV10": 0.25, "optB88-vdW": 0.22, "RPBE": 0.3, "range": "0.11 eV, 46% of their mean size (0.06 eV without RPBE)", "signs": "agree"}, "rates": {"about": "By transition-state theory, at kT/h over the highest in free energy of the top and the two sides, with no tunnelling, diffusion or count of equivalent paths. Where two fragments meet, a constant is per site, and is to be multiplied by both coverages. The adsorbate's atoms vibrate harmonically on a rigid slab, with imaginary modes and those under 50 cm⁻¹ raised to that, which understates the entropy of what is loosely bound.", "°C": [200, 300, 400], "forward": {"rev-vdW-DF2_zero_point_change_to_the_top_eV": -0.18, "rev-vdW-DF2_prefactor_over_the_top_at_300_°C_per_s": "4.1e+13", "log10_rate_constant_per_s": {"rev-vdW-DF2": [8.6, 9.6, 10.3], "r²SCAN+rVV10": [7.1, 8.4, 9.2], "optB88-vdW": [8.4, 9.4, 10.2], "RPBE": [8.1, 9.2, 9.9], "range": [1.5, 1.2, 1.1], "range_without_RPBE": [1.5, 1.2, 1.1]}}, "backward": {"rev-vdW-DF2_zero_point_change_to_the_top_eV": -0.03, "rev-vdW-DF2_prefactor_over_the_top_at_300_°C_per_s": "1.1e+14", "log10_rate_constant_per_s": {"rev-vdW-DF2": [9.4, 10.3, 10.9], "r²SCAN+rVV10": [8.6, 9.6, 10.4], "optB88-vdW": [9.6, 10.5, 11.1], "RPBE": [10.2, 10.9, 11.5], "range": [1.6, 1.3, 1.1], "range_without_RPBE": [1.0, 0.9, 0.7]}}}, "in_rev-vdW-DF2": {"apart": {"CH3CH2CH2*": "C to 1 Si; C to 1 Ti; H to 1 Ti", "CH3CHCH2*": "C to 1 Si; C to 1 Si and 1 Ti; H to 1 Ti", "H*": "H to 2 Ti"}, "along_the_path": {"before": {"eV_against_the_top_on_the_structures_mesh": -0.36, "parting_C4–H5_Å": 1.18, "bonded": "C to 1 Ti (×2); H to 1 Ti"}, "top": {"eV_against_the_top_on_the_structures_mesh": 0.0, "parting_C4–H5_Å": 1.65, "bonded": "C to 1 Ti (×2); H to 1 Ti"}, "after": {"eV_against_the_top_on_the_structures_mesh": -0.16, "parting_C4–H5_Å": 2.4, "bonded": "C to 1 Ti (×2); H to 2 Ti"}}, "at_the_top": {"bonds_to_the_slab_Å": {"C1–Ti(s)": [2.31], "C4–Ti(s)": [2.52], "H5–Ti(s)": [1.83]}, "own_bonds_Å": {"C1–C4": 1.41, "C4–C7": 1.51}, "bader_charge_e": -0.5, "bader_charges_e": {"C1": -0.26, "C4": -0.07, "C7": 0.03}, "work_function_eV": {"clean": 4.38, "with_it": 4.14}, "d_band_centre_of_the_bonded_atoms_when_clean_eV": 0.95, "largest_move_of_a_slab_atom_Å": 0.15, "wavenumbers_cm-1": "685i 67 69 90 181 206 312 390 415 628 673 781 888 923 999 1091 1154 1221 1345 1359 1418 1433 1437 1482 2922 2979 2999 3025 3028 3117", "structure_Å": "C1 0.00 0.00 2.26; H2 1.00 0.42 2.38; H3 -0.84 0.69 2.43; C4 -0.21 -1.38 2.42; H5 -0.21 -2.16 0.97; H6 0.67 -1.99 2.67; C7 -1.52 -1.92 2.93; H8 -2.37 -1.31 2.57; H9 -1.52 -1.88 4.03; H10 -1.69 -2.97 2.63; Ti(s) -0.18 -0.59 0.03"}}, "run_times": ["a search for a fragment's poses with the learned potential PET-MAD (82 atoms): 552 s on 16 vCPUs (AMD EPYC).", "a search for a step's saddles with the learned potential PET-MAD (82 atoms): 1,485 s on 16 vCPUs (AMD EPYC).", "rev-vdW-DF2 search for a saddle and its ends in our DFT code, with the learned potential PET-MAD choosing the steps, 2 runs (82 atoms): 216 to 432 s each on 16 vCPUs (AMD EPYC).", "rev-vdW-DF2 relaxation of a slab in our DFT code (72 atoms): 31 s on 16 vCPUs (AMD EPYC).", "rev-vdW-DF2 single point on a slab in our DFT code, with a search for lower electronic states, 3 runs (72 to 82 atoms): 14 to 424 s each on 16 vCPUs (AMD EPYC).", "r²SCAN+rVV10 single point on a slab in our DFT code, with a search for lower electronic states, 2 runs (72 to 82 atoms): 104 to 184 s each on 16 vCPUs (AMD EPYC, Intel Xeon).", "optB88-vdW single point on a slab in our DFT code, with a search for lower electronic states, 2 runs (72 to 82 atoms): 31 to 33 s each on 16 vCPUs (AMD EPYC).", "RPBE single point on a slab in our DFT code, with a search for lower electronic states, 2 runs (72 to 82 atoms): 40 to 63 s each on 16 vCPUs (Intel Xeon).", "searches for saddles and their ends with a learned potential, and not DFT (82 atoms): 20 s on one shared H100.", "rev-vdW-DF2 force constants of an adsorbate by finite differences in our DFT code, 2 runs (82 atoms): 420 to 1,099 s each on 16 vCPUs (AMD EPYC, Intel Xeon)."]}